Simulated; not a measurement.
{"step": "Me-amd* → CH3CNCH3* + CH3N*", "abbreviations": {"Me-amd": "N,N'-dimethylacetamidinate, C4H9N2"}, "face": "NiSi(111)", "about": "Part of a network of reactions for the thermal atomic layer deposition of NiSi on itself. The slab was cut from the crystal at rev-vdW-DF2's lattice (a = 5.156, b = 3.364, c = 5.600 Å), and is 8.2 Å thick, with its lowest 57% of atoms held and Ni and Si outermost. In rev-vdW-DF2 it had the lowest surface energy, by only 1 to 3%, of 39 endings of 9 low-index faces that aren't polar, each in its smallest cell, at chemical potentials midway between those of the film's equilibria with its two neighbouring solids. In rev-vdW-DF2's tests of this slab with Cl, CO and an adatom, a finer k-mesh than the energies' moved an energy of adsorption by up to 0.01 eV (0.8%), a wider cell (where the site was the same) by 0.009 eV (0.7%), and more held layers by 0.03 eV (2.3%), where the percentages are of those energies' mean size.", "method": "Plane-wave PAW DFT in our DFT code. rev-vdW-DF2 made the structures and vibrations, from starts that learned potentials proposed, and r²SCAN+rVV10, optB88-vdW and RPBE are single points on those structures. optB88-vdW is close kin to rev-vdW-DF2, so their agreement shows little, and RPBE has no dispersion, so it binds large fragments too weakly. A star marks what is adsorbed. Each fragment is alone in its cell on a clean face, where a film that grows is crowded and rough. Energies are electronic, with no zero-point energy unless they say so. The slab is Ni42Si48, with its lowest 51 atoms held, in a cell of 1.16 nm² by 25 Å, with a dipole correction. Its k-mesh is 2×2 shifted for structures and 3×3 shifted for energies, which are extrapolated from a Gaussian smearing of 0.2 eV. Each energy had a search for lower electronic states. rev-vdW-DF2's also tested for a magnet, and the other methods have spin only where it found one. Wavenumbers are with the slab held still, so by the reduced mass the stretch of a bond to one of its atoms is too low, by up to about half where that atom is much the lighter. Reactants and products are each at their lowest found, and apart, from runs that aren't among those timed here. Atoms count as bonded within 1.22 times the sum of their covalent radii plus 0.1 Å, and hollows of different stacking aren't told apart.", "search": "The learned potential PET-MAD began 18 scans and 40 guesses with the bonds half made, and refined the lowest, which it also tried at 24 other places. Another learned potential climbed from 32 copies of the lowest tops. DFT tried 2 of the lowest paths, and a lower one may exist. Moves between sites and conformers are taken to be faster than the step. One calculator jumped between all these structures, which is the likely cause of any warning on its trajectory's energy.", "known_errors": ["Against 15 barriers of small molecules on Ru, Rh, Ir and NiAl, derived from measurements (three are those of functionals that match molecular beams, one of them RPBE), the mean absolute error was 0.41 eV (46% of the mean size) in rev-vdW-DF2, 0.50 (55%) in r²SCAN+rVV10, 0.35 (39%) in optB88-vdW and 0.16 (18%) in RPBE. On average rev-vdW-DF2 put the 7 from the gas 0.56 eV (77%) too low, the 5 splittings on the surface 0.29 eV (31%) too low and the 3 recombinations 0.28 eV (22%) too high. In rev-vdW-DF2, 29 differences between them of over 0.2 eV (0.87 on average) were 58% off, and 86% had the right sign. So rev-vdW-DF2 missed our pass mark (0.2 eV and 25%, with differences under 50% off and 85% right in sign). RPBE met it. Trends between faces are barely tested. No measured case had a halogen, a precursor or a large ligand, or was on Mo or a silicide.", "A random 162 steps were searched again on PET-MAD alone, about three times as hard and from another seed. In rev-vdW-DF2 its top was over 0.1 eV lower (about 14% of a typical barrier) in 24, and that much higher in 11. Only 10 of the lower ones were converged saddles that lead to the products, and those were at most 0.5 eV lower.", "As a test of the program alone, VASP made r²SCAN+rVV10 single points on the same structures for 1099 steps of smaller fragments without spin. Its barriers differed from our DFT code's by a mean 0.004 eV (0.6% of their mean size), and by at most 0.03."], "outcome": "The top is a saddle that was converged on DFT's forces, with a negative curvature along its mode. DFT relaxations from its two sides gave the structures before and after it. Those could stop at 0.05 eV/Å, so either may be a shelf and no true minimum.", "top_above_the_reactants_eV": {"rev-vdW-DF2": 0.5, "r²SCAN+rVV10": 0.49, "optB88-vdW": 0.48, "RPBE": 0.65, "range": "0.17 eV, 32% of their mean size (0.02 eV without RPBE)"}, "reaction_energy_eV": {"rev-vdW-DF2": -0.45, "r²SCAN+rVV10": -0.49, "optB88-vdW": -0.49, "RPBE": -0.49, "range": "0.04 eV, 8% of their mean size (0.04 eV without RPBE)", "signs": "agree"}, "rates": {"about": "By transition-state theory, at kT/h over the highest in free energy of the top and the two sides, with no tunnelling, diffusion or count of equivalent paths. Where two fragments meet, a constant is per site, and is to be multiplied by both coverages. The adsorbate's atoms vibrate harmonically on a rigid slab, with imaginary modes and those under 50 cm⁻¹ raised to that, which understates the entropy of what is loosely bound.", "°C": [200, 300, 400], "forward": {"rev-vdW-DF2_zero_point_change_to_the_top_eV": -0.1, "rev-vdW-DF2_prefactor_over_the_top_at_300_°C_per_s": "4.8e+12", "log10_rate_constant_per_s": {"rev-vdW-DF2": [8.3, 9.1, 9.7], "r²SCAN+rVV10": [8.4, 9.2, 9.8], "optB88-vdW": [8.6, 9.4, 9.9], "RPBE": [6.8, 7.8, 8.6], "range": [1.8, 1.6, 1.3], "range_without_RPBE": [0.3, 0.3, 0.2]}}, "backward": {"rev-vdW-DF2_zero_point_change_to_the_top_eV": 0.0, "rev-vdW-DF2_prefactor_over_the_top_at_300_°C_per_s": "1.1e+12", "log10_rate_constant_per_s": {"rev-vdW-DF2": [1.9, 3.7, 4.9], "r²SCAN+rVV10": [1.5, 3.4, 4.7], "optB88-vdW": [1.7, 3.5, 4.8], "RPBE": [-0.1, 2.0, 3.5], "range": [2.0, 1.7, 1.4], "range_without_RPBE": [0.4, 0.3, 0.2]}}}, "in_rev-vdW-DF2": {"apart": {"Me-amd*": "N to 1 Si (×2)", "CH3CNCH3*": "C to 1 Si; N to 1 Si", "CH3N*": "N to 2 Si"}, "along_the_path": {"before": {"eV_against_the_top_on_the_structures_mesh": -0.46, "parting_N5–C6_Å": 1.5, "bonded": "N to 1 Si (×2); C to 1 Si"}, "top": {"eV_against_the_top_on_the_structures_mesh": 0.0, "parting_N5–C6_Å": 1.89, "bonded": "N to 2 Si; C to 1 Si; N to 1 Si"}, "after": {"eV_against_the_top_on_the_structures_mesh": -0.27, "parting_N5–C6_Å": 2.59, "bonded": "N to 2 Si; C to 1 Si; N to 1 Si"}}, "at_the_top": {"bonds_to_the_slab_Å": {"N5–Si(s)": [1.78, 1.99], "C6–Si(s)": [1.91], "N11–Si(s)": [1.78]}, "own_bonds_Å": {"C1–N5": 1.46, "C6–C7": 1.5, "C6–N11": 1.36, "N11–C12": 1.47}, "bader_charge_e": -2.14, "bader_charges_e": {"C1": 0.32, "N5": -1.54, "C6": 0.02, "C7": 0.03, "N11": -1.44, "C12": 0.33}, "work_function_eV": {"clean": 4.92, "with_it": 3.97}, "largest_move_of_a_slab_atom_Å": 0.3, "wavenumbers_cm-1": "236i 81 90 143 151 167 174 245 261 292 309 314 352 390 475 534 691 906 983 1034 1049 1077 1089 1093 1118 1193 1290 1348 1388 1405 1418 1419 1432 1437 1442 1452 2903 2921 2929 2961 2974 2982 2988 3014 3027", "structure_Å": "C1 0.00 0.00 2.11; H2 -1.08 0.21 2.20; H3 0.47 0.17 3.09; H4 0.11 -1.07 1.87; N5 0.64 0.82 1.08; C6 0.98 2.63 1.53; C7 0.19 2.88 2.79; H8 -0.86 2.56 2.68; H9 0.17 3.98 2.95; H10 0.62 2.41 3.68; N11 2.30 2.97 1.54; C12 3.08 3.04 2.78; H13 2.66 3.78 3.47; H14 3.12 2.05 3.28; H15 4.10 3.34 2.53; Si(s) -0.03 2.30 -0.06; Si(s) 1.63 0.14 -0.23; Si(s) 3.06 3.05 -0.07"}}, "run_times": ["a search for a fragment's poses with the learned potential PET-MAD (105 atoms): 678 s on 16 vCPUs (AMD EPYC).", "a search for a step's saddles with the learned potential PET-MAD (105 atoms): 993 s on 16 vCPUs (AMD EPYC).", "rev-vdW-DF2 search for a saddle and its ends in our DFT code, with the learned potential PET-MAD choosing the steps (105 atoms): 2,633 s on 16 vCPUs (Intel Xeon).", "rev-vdW-DF2 relaxation of a slab in our DFT code (90 atoms): 40 s on 16 vCPUs (AMD EPYC).", "rev-vdW-DF2 single point on a slab in our DFT code, with a search for lower electronic states, 3 runs (90 to 105 atoms): 27 to 763 s each on 16 vCPUs (AMD EPYC, Intel Xeon).", "r²SCAN+rVV10 single point on a slab in our DFT code, with a search for lower electronic states, 2 runs (90 to 105 atoms): 126 to 260 s each on 16 vCPUs (AMD EPYC, Intel Xeon).", "optB88-vdW single point on a slab in our DFT code, with a search for lower electronic states, 2 runs (90 to 105 atoms): 44 to 74 s each on 16 vCPUs (AMD EPYC).", "RPBE single point on a slab in our DFT code, with a search for lower electronic states, 2 runs (90 to 105 atoms): 29 to 56 s each on 16 vCPUs (AMD EPYC).", "searches for saddles and their ends with a learned potential, and not DFT (105 atoms): 28 s on one shared H100.", "rev-vdW-DF2 force constants of an adsorbate by finite differences in our DFT code, 3 runs (105 atoms): 427 to 1,164 s each on 16 vCPUs (AMD EPYC, Intel Xeon)."]}